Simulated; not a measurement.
{"formula": "Cu3AgIn", "space_group": "C2/m", "property": "plasma frequency and Fermi velocity", "method": {"name": "r²SCAN", "program": "The DFT code and BoltzTraP2 26.3.1", "known_error": "In our tests on 28 metals, its plasma frequencies missed the measured ones by 13% in the median and were mostly too high, most of all in the magnets Fe and FeSn, at 1.7 and 2.6 times the measured."}, "notes": ["BoltzTraP2 interpolated the bands from 5548 irreducible k-points. The sums over the Fermi surface are at 300 K, without spin–orbit coupling. The plasma frequency is Drude's, unscreened. All electrons are taken to have one mean free path λ, which isn't calculated. Correlations that make electrons heavier are left out."], "structure": {"cell": {"a": 12.607, "b": 4.984, "c": 4.853, "beta": 103.68}, "sites": [["Cu", "2a", 0, 0, 0], ["Cu", "2c", 0, 0, 0.5], ["Cu", "8j", 0.1497, 0.2523, 0.3405], ["Ag", "4i", 0.439, 0, 0.2158], ["In", "4i", 0.1949, 0, 0.8618]], "relaxed_in": "r²SCAN", "starting_structure": "a calculated one from the Alexandria database"}, "values": {"plasma_frequency_eV": 5.82, "rms_fermi_velocity_1e5_m_per_s": 8.46, "resistivity_times_mean_free_path_1e-16_ohm_m2": 13.0, "lowest_plasma_frequency_eV": 5.38, "highest_plasma_frequency_eV": 6.55, "resistivity_times_mean_free_path_along_best_axis_1e-16_ohm_m2": 10.4, "resistivity_times_mean_free_path_along_worst_axis_1e-16_ohm_m2": 15.1}, "ground_state": {"method": "r²SCAN", "program": "dft", "energy_above_hull_meV_per_atom": 71, "magnetic_order": "none"}, "notes_on_the_results": {"notes": ["The plasma frequency is 6.55 eV at 15° from [10−1], 5.45 at 34° from the normal to the ab plane and 5.38 along b, with a root mean square of 5.82. On their own k-mesh, these sums have 0.27 states per eV and atom at the Fermi level.", "The resistivity times λ is 10.4 × 10⁻¹⁶ Ω m² at 18° from [10−1], 14.7 at 31° from [101] and 15.1 along b, with a harmonic mean of 13.0.", "The remaining notes are on the crystal's structure and ground state.", "The crystal's relaxation began in space group P-1 with 10 atoms in the primitive cell, and ended within 0.03 Å of the higher symmetry of space group C2/m."]}, "run_times": {"this_property": ["r²SCAN single point with band energies, 15 runs (10 atoms, 336 k-points): from 19 s (bands at 281 k-points) to 31 s (bands at 716 k-points) on 16 vCPUs, summing to 6.0 min.", "BoltzTraP2, band interpolation and Boltzmann transport, 3 runs (10 atoms, 5 bands): from 10 s (281 irreducible k-points) to 30 s (2,146 irreducible k-points) on 4 vCPUs (AMD EPYC), summing to 51 s.", "BoltzTraP2, band interpolation and Boltzmann transport (10 atoms, 5 bands, 5,548 irreducible k-points): 69 s on 32 vCPUs (Intel Xeon).", "Together these used 2.3 vCPU-hours."]}}